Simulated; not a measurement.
{"formula": "Fe2As", "space_group": "P4/nmm", "property": "sound speeds, the Debye temperature, and rough estimates of the thermal conductivity", "method": {"name": "Christoffel's equation for sound, starting from the crystal as relaxed in r²SCAN+rVV10", "program": "dft", "run_in": "r²SCAN+rVV10", "by_quantity": ["Debye temperature, longitudinal speed of sound, transverse speed of sound: r²SCAN+rVV10, from the elastic constants"], "in_general": "The elastic constants, from strained cells in the ground state's own method, give the speeds and the Debye temperature. Cahill's model gives the conductivity of a glass, and Slack's formula a rough one for the crystal, with no scattering calculated and the anharmonicity guessed from Poisson's ratio. In our test on 51 measured crystals, with r²SCAN's elastic constants, Slack's was typically off by a factor of 2.6, either way. The ground state's own program gives the stresses. Our own scripts fit the elastic constants to them, and apply the published formulas."}, "values": {"longitudinal_sound_speed_of_a_polycrystal_in_km/s": 4.54, "shear_sound_speed_of_a_polycrystal_in_km/s": 2.08, "Debye_mean_of_the_sound_speeds_in_km/s": 2.32, "highest_sound_speed_in_any_direction_in_km/s": 5.27, "lowest_sound_speed_in_any_direction_in_km/s": 1.6, "acoustic_impedance_of_a_polycrystal_in_MRayl": 34.0, "Debye_temperature_from_the_elastic_constants_in_K": 287, "least_lattice_thermal_conductivity_at_300_K_by_Cahill's_model_in_W/(m_K)": 0.77, "lattice_thermal_conductivity_at_300_K_by_Slack's_formula_in_W/(m_K)": null}, "structure": {"origin_choice": 2, "cell": {"a": 3.81, "c": 5.697}, "sites": [["Fe", "2a", 0.75, 0.25, 0], ["Fe", "2c", 0.25, 0.25, 0.281], ["As", "2c", 0.25, 0.25, 0.7179]], "relaxed_in": "r²SCAN+rVV10", "starting_structure": "a measured one from the Crystallography Open Database"}, "notes_on_the_results": {"notes": ["Sound, from the elastic constants by the DFT code's r²SCAN+rVV10: in a polycrystal 4.54 km/s lengthwise and 2.08 in shear, from a bulk modulus of 111 GPa, a shear modulus of 32.5 GPa and a density of 7.49 g/cm³. Its acoustic impedance is 34.0 MRayl.", "The three waves' speeds in km/s are 4.48, 2.70 and 1.60 along a; 5.27, 1.60 and 1.60 along c. Over all directions they range from 1.60 to 5.27.", "Debye temperature: 287 K, from a mean speed of 2.32 km/s, which is over the single crystal's directions and weights the slowest waves most.", "Cahill's model gives 0.77 W/(m K) at 300 K for the conductivity that its lattice would have as a glass, which is roughly the least that it could have.", "In r²SCAN+rVV10 it is a metal, whose electrons carry and scatter heat, so Slack's estimate is left out."]}, "run_times": {"this_calculation": ["r²SCAN+rVV10 relaxation in a fixed cell for the elastic constants, 5 runs (12 atoms, 1,944 k-points, spin-polarised): from 64 s (2 steps) to 7.7 min (5 steps) on 16 vCPUs (AMD EPYC), summing to 23 min."]}}